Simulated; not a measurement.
{"formula": "CaNi4In6", "space_group": "I-42m", "property": "orbital make-up of the electronic states", "method": {"name": "r²SCAN, with Löwdin's projections of the states", "program": "our DFT code", "known_error": "In our tests on 61 crystals, our DFT code and VASP agreed within 0.05 eV on a centre and 1 point on a share nine times in ten, but another choice of orbitals often changes a share by 10 to 60% of itself, and typically moves a centre by 0.1 eV, or by 0.3 for an early metal's d and 0.7 for a metal's p."}, "notes": ["Our DFT code projects the states on free atoms' orbitals, made orthogonal by Löwdin's method, and our own script averages over energy, so counts and shares are approximate.", "A shell's centre is the mean energy of the middle 80% of its filled states, over all its element's atoms, and its marks are the means around their 10% and 90% points. Its count includes its share of the bonds, so a formally empty shell has one too.", "Energies are from the Fermi level, and states are counted down to −12 eV, or −17 for In 5s and In 5p. A shell may have gaps between its marks, so its centre is a mean and needn't be a level. Weight in a distant band can pull a mark far out, and the centre too.", "Densities of states are of both spins, and are converged to about 5%, except beside narrow peaks and in dips. Those at the Fermi level are averaged over about 0.1 eV, so beside a steep edge they take in its tail.", "The rest of the states lies in shells that aren't named, such as most elements' outer s, or in no orbital, as between the atoms. Most metals' empty p shells aren't projected on, so their neighbours' counts and shares take in part of that weight.", "The empty d shell of Ca is projected on for the shares, and not for the counts.", "The d shell of Ca is wide enough to take in part of the neighbours' states, so its weight at the Fermi level can be too high.", "These states are calculated without spin–orbit coupling, which would split In 5p."], "values": {"filled_shells": {"Ni 3d": {"electrons_per_atom": 8.9, "centre_eV": -1.66, "lower_mark_eV": -2.9, "upper_mark_eV": -0.8}, "In 5s": {"electrons_per_atom": 1.3, "centre_eV": -5.36, "lower_mark_eV": -8.3, "upper_mark_eV": -1.9}, "In 5p": {"electrons_per_atom": 2.2, "centre_eV": -2.91, "lower_mark_eV": -7.0, "upper_mark_eV": -0.4}}, "states_at_the_fermi_level_per_eV_per_atom": 0.5, "mean_states_per_eV_per_atom_in_ranges_from_the_fermi_level": {"−1.5 to 0 eV": 1.34, "−0.3 to 0 eV": 0.63, "0 to 0.3 eV": 0.34, "0 to 1.5 eV": 0.3}, "shares_at_the_fermi_level_percent": {"In 5p": 43, "Ni 3d": 41, "Ca 3d": 6, "In 5s": 4, "the rest": 5}, "states_at_the_fermi_level_per_eV_per_atom_of_its_element": {"Ca 3d": 0.34, "Ni 3d": 0.56, "In 5s": 0.038, "In 5p": 0.4}}, "structure": {"cell": {"a": 6.654, "c": 9.547}, "sites": [["Ca", "2a", 0, 0, 0], ["Ni", "8i", 0.1591, 0.1591, 0.4291], ["In", "4c", 0, 0.5, 0], ["In", "8i", 0.1817, 0.1817, 0.7116]], "relaxed_in": "r²SCAN", "starting_structure": "a calculated one from the Alexandria database"}, "ground_state": {"method": "r²SCAN", "program": "our DFT code", "energy_above_hull_meV_per_atom": 20, "magnetic_order": "none"}, "notes_on_the_results": {"notes": ["Within 1.5 eV of the Fermi level the density of states, per eV and atom and averaged over about 0.1 eV, is highest (2.72) at −1.20 eV. It stays above half of that from −1.53 to −0.93 eV, which reaches beyond those 1.5 eV. Within 1.5 eV of the Fermi level it is lowest (0.26) at +0.55 eV."]}, "run_times": {"this_property": ["Our DFT code, r²SCAN single point with density of states, 2 runs (11 atoms, 8×8×8 k-mesh, 14×14×14 k-mesh for the density of states): 50 to 53 s each on 16 vCPUs (AMD EPYC).", "Of these, the runs added for the analysis of the shells (methods run: r²SCAN) used 14 vCPU-minutes.", "Of these, the runs added for the analysis of the Fermi level (methods run: r²SCAN) used 13 vCPU-minutes.", "A calculation may also rest on runs that weren't added for it."]}}